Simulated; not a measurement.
{"formula": "AgAlTe2", "space_group": "I-42d", "property": "self-trapping of a carrier as a small polaron", "of": {"carrier": "hole"}, "method": {"name": "r²SCAN+rVV10 supercell at one k-point, searched from several distortions in PBEsol, with the carrier's self-interaction avoided by taking its energy from an orbital of the distorted, neutral cell and its forces from a run with a twentieth of it", "program": "VASP 6.6.1, with our DFT code for the permittivities", "known_error": "In 34 cases in oxides and halides, of which only three were free holes, it agreed with measurement on whether a carrier traps itself."}, "notes": ["A starting distortion around a single atom was calculated for Te and Ag, and for no other element.", "The values leave out spin–orbit coupling.", "The remaining notes are on the crystal's structure and ground state.", "r²SCAN+rVV10 puts Cu's and Ag's filled d levels too high, so such a compound's gap is typically 0.6 to 1.1 eV too narrow, and can close.", "With spin–orbit coupling a gap in r²SCAN+rVV10 is usually too narrow, so it needn't be nearer the real one than the gap without."], "values": {"trapping_energy_eV": 0.0}, "structure": {"cell": {"a": 6.344, "c": 12.019}, "sites": [["Ag", "4a", 0, 0, 0], ["Al", "4b", 0, 0, 0.5], ["Te", "8d", 0.2706, 0.25, 0.125]], "relaxed_in": "r²SCAN+rVV10", "starting_structure": "a measured one from the Crystallography Open Database"}, "ground_state": {"method": "r²SCAN+rVV10", "program": "our DFT code", "energy_above_hull_meV_per_atom": 0, "magnetic_order": "none"}, "notes_on_the_results": {"notes": ["The supercell has 48 atoms, and its images lie 11.7 Å apart. In that cell, at one mean-value k-point, away from Γ, VASP relaxed four starting distortions with PBEsol, in which none bound the hole, and then the likeliest of them with r²SCAN+rVV10. In r²SCAN+rVV10, at that k-point, the undistorted cell's highest filled orbital is 64% on Te and 34% on Ag, counting only what lies within spheres about the atoms.", "No self-trapped hole was found. From the likeliest starting structure it spread too far to count as localised in both functionals, even when the forces that it exerts on the atoms were artificially increased. So the trapping energy is given as 0. A large polaron, wider than the cell, isn't ruled out."]}, "run_times": {"this_property": ["Our DFT code, r²SCAN single point, 2 runs (8 atoms): 4 s (36 k-points) and 7 s (147 k-points) on 4 vCPUs (AMD EPYC).", "Our DFT code, r²SCAN single point with band energies, 2 runs (8 atoms, 36 k-points): 6 s (bands at 3 k-points) and 15 s (bands at 49 k-points) on 4 vCPUs (AMD EPYC).", "Our DFT code, r²SCAN DFPT Γ-point phonons, permittivity and Born charges with their ground state (8 atoms, 75 k-points, 6×6×6 k-mesh for the density and further k-points of its own for the field's response): 60 s on 16 vCPUs (AMD EPYC).", "pydefect, finite-size charge corrections: 2 s on 4 vCPUs (Intel Xeon)."]}}